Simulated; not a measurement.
{"formula": "Rb2AgF5", "space_group": "P4/mmm", "property": "effective masses", "method": {"name": "r²SCAN without spin–orbit coupling or phonons, as the bare bands' conductivity masses, averaged over each edge's carriers at 300 K", "program": "The DFT code and BoltzTraP2 26.3.1", "known_error": "We have no test on magnets or on bands as narrow as its holes', whose masses depend strongly on the functional, and whose real carriers often hop as small polarons."}, "notes": ["A carrier's mass is the harmonic mean over directions.", "The distance to the next band is the least at one k-point, among the states within 0.1 eV of the edge.", "The moments are held in their order, which a real crystal may have lost at 300 K. Another order, even of nearly the same energy, can halve or double a heavy mass.", "Values are capped at 50 mₑ. A heavier mass is only rough, and the interpolation's noise can make it far too light.", "The remaining notes are on the crystal's structure and ground state.", "r²SCAN can choose the wrong magnetic order, or give one to a crystal that really has none."], "caution": "Some of these results are doubtful; see the notes after them.", "values": {"electron_mass_mₑ": 0.74, "electron_masses_by_direction_mₑ": {"in the ab plane": "over 50", "along c": 0.25}, "electron_density_of_states_mass_mₑ": 6.7, "effective_density_of_conduction_states_at_300_K_per_cm3": 4.3e+20, "distance_to_the_next_conduction_band_of_its_spin_eV": 0.83, "hole_mass_mₑ": "over 50", "hole_masses_by_direction_mₑ": {"in the ab plane": 47, "along c": "over 50"}, "hole_density_of_states_mass_mₑ": 27, "effective_density_of_valence_states_at_300_K_per_cm3": 3.5e+21, "distance_to_the_next_valence_band_of_its_spin_eV": 0.59}, "structure": {"cell": {"a": 6.241, "c": 4.093}, "sites": [["Rb", "2e", 0, 0.5, 0.5], ["Ag", "1a", 0, 0, 0], ["F", "1b", 0, 0, 0.5], ["F", "4j", 0.2331, 0.2331, 0]], "relaxed_in": "r²SCAN", "starting_structure": "a calculated one from the Alexandria database"}, "ground_state": {"method": "r²SCAN", "program": "dft", "energy_above_hull_meV_per_atom": 18, "magnetic_order": "antiferromagnetic"}, "notes_on_the_results": {"notes": ["Electrons: 150 mₑ in the ab plane and 0.25 along c, with a harmonic mean of 0.74. Their density-of-states mass, with all bands and valleys, is 6.69 mₑ. At the edge's own wavevector, the next band of its spin lies 0.93 eV higher. Among the states within 0.1 eV of the edge, that vertical distance falls to about 0.83 eV.", "Holes: 47.0 mₑ in the ab plane and 9000 along c, with a harmonic mean of 70. Their density-of-states mass, with all bands and valleys, is 26.6 mₑ. At the edge's own wavevector, the next band of its spin lies 1.23 eV lower. Among the states within 0.1 eV of the edge, that vertical distance falls to about 0.59 eV.", "The gap of these bands, 0.51 eV, is well under HSE06's, 2.17, so a light band's mass is probably too light.", "The magnetic cell is twice as large as the crystal's primitive cell. That folds the bands, so the next band can be the same one, brought from another wavevector.", "The remaining notes are on the crystal's structure and ground state.", "Without a U, the gap in r²SCAN of a compound with moments on an open d shell can be several times too narrow."]}, "run_times": {"this_property": ["r²SCAN single point with band energies, 6 runs (16 atoms, 5×5×5 k-mesh, spin-polarised): from 20 s (bands at 81 k-points) to 59 s (bands at 320 k-points) on 16 vCPUs (Intel Xeon), summing to 3.7 min.", "r²SCAN single point with band energies (16 atoms, 5×5×5 k-mesh, bands at 1 k-point, spin-polarised): 31 s on 4 vCPUs (Intel Xeon).", "BoltzTraP2, band interpolation and Boltzmann transport (16 atoms, 4 bands, 567 irreducible k-points): 12 s on 4 vCPUs (AMD EPYC).", "Together these used 62 vCPU-minutes."]}}